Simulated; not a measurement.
{"formula": "Sr2Ca2Bi2Cu3O10", "space_group": "I4/mmm", "property": "band gap", "method": {"name": "HSE06, without phonons or spin–orbit coupling", "program": "dft", "known_error": "In our tests HSE06 left no gap in two magnets that are measured to have one of about 1 eV or more."}, "notes": ["The calculation keeps the crystal's symmetry, so it could miss a gap that needs orbitals or charges to order, or atoms to pair.", "The remaining notes are on the crystal's structure and ground state.", "r²SCAN binds monovalent Cu in oxides too weakly against divalent Cu and the metal, by about 0.1 eV for each Cu atom in our test against measurement. So it makes Cu₂O unstable against CuO and Cu, though the real one is stable.", "Without a U, r²SCAN can turn an insulating oxide or halide with moments into a metal.", "r²SCAN can give a metal moments that are too large, or that the real one lacks, and can choose the wrong order."], "structure": {"cell": {"a": 3.747, "c": 37.525}, "sites": [["Sr", "4e", 0, 0, 0.3673], ["Ca", "4e", 0, 0, 0.4571], ["Bi", "4e", 0, 0, 0.2075], ["Cu", "2a", 0, 0, 0], ["Cu", "4e", 0, 0, 0.0838], ["O", "4c", 0, 0.5, 0], ["O", "4e", 0, 0, 0.1535], ["O", "4e", 0, 0, 0.2945], ["O", "8g", 0, 0.5, 0.0846]], "relaxed_in": "r²SCAN", "starting_structure": "a calculated one from the Materials Project"}, "values": {"band_gap_eV": 0.0, "sizes_of_the_largest_moments_within_atomic_spheres_μB": {"Cu": 0.62}}, "ground_state": {"method": "r²SCAN", "program": "dft", "energy_above_hull_meV_per_atom": 81, "band_gap_eV": 0.0, "band_gap_with_spin_orbit_eV": 0.0, "magnetic_order": "antiferromagnetic"}, "run_times": {"this_property": ["HSE06 single point with band energies, 2 runs (38 atoms, 30 k-points, bands at 5 k-points, spin-polarised): 1.9 to 2.0 min each on 32 vCPUs (Intel Xeon).", "PBEsol+U single point, 2 runs (38 atoms, 9 k-points, spin-polarised): 32 to 33 s each on 4 vCPUs (Intel Xeon).", "PBEsol+U search for the lowest filling of the orbitals (38 atoms, 9 k-points, spin-polarised, light settings): 11 min on 4 vCPUs (Intel Xeon).", "Together these used 2.9 vCPU-hours."]}}